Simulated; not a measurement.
{"material": "amorphous Al₂SiO₅", "defect": "F in place of O", "method": "These results are calculated by density functional theory, in the hybrid HSE06 unless a key names another functional. The film is modelled by 6 periodic cells, with no surface, which were chosen from 8 for a low energy, a wide gap and few dangling bonds. First the learned potential PET-MAD-S 1.6 quenched them from the melt at about 70 K/ps, with springs to keep hot anions from pairing. r²SCAN then aged each by keeping whichever of over 100 local disturbances lowered it, and r²SCAN+rVV10 relaxed it to zero stress. Plain r²SCAN then relaxed its atoms once more. Each site is a random O atom of a cell. The film only relaxes about the defect, and isn't melted or annealed with it, so an impurity that was there during growth may be bonded otherwise. Our plane-wave PAW DFT code relaxed each charge at fixed volume and spin, first in r²SCAN (500 eV) from distorted starts and from the neighbouring charges' structures, and then in HSE06 (450 eV) from the best of those, at the k-point (¼, ¼, ¼), with Γ too for the band edges. Spin–orbit coupling and zero-point motion are left out. Charged cells have Kumagai and Oba's correction, and vertical levels that of Gake et al., both in our own code, with the film's dielectric constants from perturbation theory in r²SCAN, at Γ in one to three of its cells.", "known_error": "In our tests, mostly on vacancies, H and main-group guests in oxides and nitrides, a site's thermodynamic level in HSE06 moved by 0.05 eV in VASP at the same structures (root mean square), by 0.2 in a cell four times as large, and by 0.2 with 60% more starts, which moved a mean of six sites by 0.1. Most hardly moved, and a few by 1 eV or more. Those starts moved HSE06's vertical levels by 0.4 eV, and formation energies in both HSE06 and r²SCAN by 0.2, apart from two sites in Si₃N₄. Where we compared them, HSE06's gaps of such cells lay from about 1.5 eV under measured ones (SiO₂ and AlN) to about 1 over (Nb₂O₅), so whether a level near an edge is in a real film's gap isn't settled.", "check_against_measurements": "In HSE06, eleven vertical levels in amorphous oxides were 0.9 eV from measured absorption, photoemission and detrapping energies (root mean square), which misses our bar of 0.6, though an absorption also has the attraction that these leave out. The error in a change was 1.2 eV, against 2.1 for predicting none. HSE06's thermodynamic levels in two silicate glasses failed against redox potentials in melts: under 80% of pairs were in order, and changes were worse than predicting none. A melt compensates each charge and these cells don't, and the errors follow the defect's charge, by about 1 eV for each unit.", "warnings": ["Some of these results are doubtful; see the notes after them."], "definitions": "A level is the Fermi level at which two relaxed charges are equal in energy, whatever barrier lies between them. A vertical level keeps the atoms of its first charge, and has no attraction between electron and hole. Each method's edges are its own highest filled and lowest empty levels of the same cell with nothing added. They can be tail states, and they and the film's own traps can lie on the miscoordinated atoms that a fast quench leaves. U is the level at which a charge gains an electron less that at which it loses one. It is given only at sites where every carrier is on or beside the defect, so its mean needn't be the difference of the mean levels. A carrier counts as spread if under about half of it lies in a sphere of 15 atoms' volume. So small a cell can't hold a shallow, hydrogen-like state. A state with no unpaired electron is spin-restricted. Each method has its own state of each charge, which is the lowest that it found, except that one with a spread carrier has to be 0.7 eV lower to count, and one with a carrier trapped elsewhere 0.5 eV. Charges that weren't tried can be lower, as the film itself can trap further carriers. A bond is any contact within 0.45 Å of the covalent radii's sum that no third atom bridges at over 80°. Formation energies have the Fermi level at the method's own valence edge, and exchange atoms with F₂ molecules and O₂ molecules. They leave out what the glass itself gained, where undoing the defect shows a gain. An atom's spin or share is that in its Voronoi cell.", "charges_tried": ["+1", "0", "−1"], "site": "4 of 6", "place_angstrom": [3.73, 9.89, 2.17], "bonds_of_the_O_that_was_there_in_r2scan": "Si at 1.59, Si at 1.62 Å", "the_host_cells_atoms_by_number_of_bonds_in_r2scan": {"Al": {"4": 18, "5": 10}, "O": {"2": 32, "3": 38}, "Si": {"4": 14}}, "structure_before_relaxing_made_from_the_r2scan_host": {"lattice_angstrom": [[10.926, -0.213, -0.21], [-0.213, 11.129, -0.059], [-0.21, -0.06, 11.373]], "positions_angstrom": {"Al1": [10.0, 1.47, 10.23], "Al2": [3.69, 10.87, 7.32], "Al3": [9.95, 1.62, 2.02], "Al4": [9.82, 5.96, 1.42], "Al5": [5.88, 5.99, 9.34], "Al6": [1.77, 3.12, 2.97], "Al7": [2.98, 7.51, 5.76], "Al8": [1.18, 3.18, 8.48], "Al9": [6.6, 6.09, 1.2], "Al10": [0.77, 9.32, 4.86], "Al11": [3.62, 2.87, 5.67], "Al12": [2.98, 0.71, 4.6], "Al13": [1.22, 1.07, 0.78], "Al14": [10.4, 7.32, 9.22], "Al15": [5.35, 3.77, 0.96], "Al16": [4.93, 5.33, 3.99], "Al17": [-0.33, 4.64, 10.4], "Al18": [6.81, 1.08, 1.18], "Al19": [8.68, 5.69, 7.91], "Al20": [7.74, 8.17, 2.34], "Al21": [1.74, 6.27, 3.67], "Al22": [2.37, 0.58, 9.77], "Al23": [8.44, 3.48, 0.31], "Al24": [7.26, 8.4, 8.08], "Al25": [7.61, 3.24, 8.7], "Al26": [5.52, 8.25, 11.41], "Al27": [3.51, 3.66, 9.93], "Al28": [5.66, 2.2, 3.63], "O29": [5.34, 9.38, 4.23], "O30": [8.39, 2.62, 10.13], "O31": [2.82, 9.08, 6.75], "O32": [9.15, 1.38, 6.06], "O33": [2.52, 2.31, 9.28], "O34": [1.54, 7.72, 4.74], "O35": [0.38, 2.98, 6.96], "O36": [2.25, 2.08, 1.72], "O37": [2.45, 2.41, 4.42], "O38": [8.39, 6.2, 6.28], "O39": [10.24, 5.56, 8.85], "O40": [7.21, 1.9, 4.26], "O41": [5.42, 5.12, 2.27], "O42": [2.62, 6.77, 0.73], "O43": [5.22, 10.34, 6.67], "O44": [9.47, 3.7, 5.05], "O45": [3.12, 6.6, 7.2], "O46": [8.81, 3.63, 7.47], "O47": [6.91, 8.36, 6.22], "O48": [1.99, 10.75, 8.23], "O49": [2.98, 0.13, 0.08], "O50": [5.92, 7.44, 8.49], "O51": [1.88, 10.49, 4.3], "O52": [1.28, 4.69, 0.01], "O53": [6.09, 6.08, 5.01], "O54": [2.08, 4.69, 8.91], "O55": [3.59, 1.15, 6.25], "O56": [0.25, 9.55, 6.5], "O57": [8.29, 6.78, 1.36], "O58": [5.67, 6.51, 10.99], "O59": [0.54, 6.9, 2.2], "O60": [9.47, 4.91, 2.76], "O61": [1.68, 9.13, 0.89], "O62": [0.85, 8.37, 8.78], "O63": [3.99, 8.98, 11.11], "O64": [0.04, 0.26, 2.01], "O65": [6.2, 10.88, 2.12], "O66": [6.89, 9.19, 10.92], "O67": [9.0, 0.02, 10.45], "O68": [-0.01, 2.99, 3.23], "O69": [4.34, 0.44, 9.05], "O70": [3.47, 6.31, 4.38], "O71": [5.65, 2.29, 1.85], "O72": [9.34, 0.54, 3.49], "O73": [4.63, 0.71, 3.82], "O74": [8.29, 2.04, 1.42], "O75": [6.45, 0.58, 10.73], "O76": [9.64, 4.75, 0.12], "O77": [10.66, 2.08, 0.48], "O78": [7.29, 4.99, 8.88], "O79": [7.94, 7.64, 3.97], "O80": [6.95, 4.37, 0.49], "O81": [-0.22, 7.35, 11.19], "O82": [8.76, 7.52, 8.55], "O83": [-0.18, 3.1, 9.56], "O84": [0.68, 0.74, 10.4], "O85": [4.88, 2.62, 10.56], "O86": [8.56, 9.61, 1.85], "O87": [3.31, 4.0, 6.83], "O88": [7.45, 10.6, 5.13], "O89": [3.81, 4.4, 0.23], "O90": [4.84, 3.52, 4.49], "O91": [6.32, 2.11, 8.43], "O92": [10.36, 9.16, 3.6], "O93": [4.47, 4.92, 8.95], "O94": [2.35, 4.79, 2.47], "O95": [0.8, 5.05, 4.48], "O96": [7.27, 10.08, 8.53], "O97": [6.11, 7.85, 1.74], "Si98": [10.36, 4.15, 3.81], "Si99": [7.41, 10.44, 10.08], "Si100": [6.18, 9.73, 5.6], "Si101": [4.96, 10.42, 3.03], "Si102": [5.49, 1.43, 9.61], "Si103": [7.39, 6.96, 5.29], "Si104": [1.37, 9.35, 7.61], "Si105": [8.31, 0.87, 4.78], "Si106": [9.75, 2.86, 6.38], "Si107": [3.23, 5.19, 7.86], "Si108": [9.76, 10.24, 2.66], "Si109": [2.5, 5.15, 0.87], "Si110": [3.16, 9.81, 0.66], "Si111": [1.21, 7.61, 0.85], "F112": [3.73, 9.89, 2.17]}}, "gap_in_hse06_ev": 5.76, "gap_in_r2scan_ev": 4.61, "levels": [{"charges": "+1/0", "above_valence_edge_in_hse06_ev": 4.88, "below_conduction_edge_in_hse06_ev": 0.88, "above_valence_edge_in_r2scan_ev": 3.91, "notes_on_hse06": ["Here the spin changes on the atoms beside the F, and hardly on the F itself."]}, {"charges": "0/−1", "above_valence_edge_in_hse06_ev": 2.07, "below_conduction_edge_in_hse06_ev": 3.69, "above_valence_edge_in_r2scan_ev": 1.21, "notes_on_hse06": ["Here the spin changes on the atoms beside the F, and hardly on the F itself."]}, {"charges": "+1/−1", "above_valence_edge_in_hse06_ev": 3.47, "below_conduction_edge_in_hse06_ev": 2.28, "above_valence_edge_in_r2scan_ev": 2.56}], "vertical_levels": [{"from_charge": "0", "to_charge": "+1", "above_valence_edge_in_hse06_ev": 1.4, "below_conduction_edge_in_hse06_ev": 4.36}, {"from_charge": "0", "to_charge": "−1", "above_valence_edge_in_hse06_ev": 6.22, "below_conduction_edge_in_hse06_ev": -0.46, "notes_on_hse06": ["Here it lies within the conduction band."]}], "u_by_charge_in_hse06_ev": {"0": -2.81}, "states_in_hse06": [{"charge": "+1", "unpaired_electrons": 0, "lowest_of_the_charges_tried_at_fermi_levels": "below 3.47 eV", "formation_energy_in_hse06_ev": -1.84, "formation_energy_in_r2scan_ev": -0.95, "correction_included_in_hse06_ev": 0.27, "bonds_of_the_added_F": "Si at 1.68, Si at 1.79 Å", "unpaired_electrons_tried_in_either_method": [0], "starts": {"HSE06": 1, "r²SCAN": 10}, "largest_force_ev_per_angstrom": 0.013, "relaxed_positions_of_atoms_that_moved_over_0.15_angstrom": {"Al13": [1.09, 1.14, 0.82], "O49": [3.12, 0.09, 0.02], "O51": [1.98, 10.4, 4.2], "O65": [6.09, 10.86, 1.99], "Si110": [3.14, 9.76, 0.48]}}, {"charge": "0", "unpaired_electrons": 1, "carriers": "on or beside the defect", "formation_energy_in_hse06_ev": 3.04, "formation_energy_in_r2scan_ev": 2.96, "bonds_of_the_added_F": "Si at 1.61 Å", "atoms_with_most_spin": [{"atom": "Si101", "spin": 0.61, "from_the_added_atom_angstrom": 2.2, "bonds": "O at 1.62, O at 1.65, O at 1.72 Å"}, {"atom": "F112", "spin": 0.1}], "other_minima": [{"uncorrected_energy_over_this_in_hse06_ev": -0.31, "unpaired_electrons": 1, "carriers": "some trapped elsewhere in the film"}], "unpaired_electrons_tried_in_either_method": [1], "starts": {"HSE06": 2, "r²SCAN": 17}, "largest_force_ev_per_angstrom": 0.029, "relaxed_positions_of_atoms_that_moved_over_0.15_angstrom": {"Al1": [9.83, 1.58, 10.16], "Al6": [1.79, 3.01, 2.84], "Al10": [0.88, 9.28, 4.7], "Al13": [1.06, 1.11, 0.57], "Al22": [2.14, 0.63, 9.56], "O29": [5.51, 9.28, 4.32], "O36": [2.15, 2.08, 1.47], "O37": [2.57, 2.33, 4.26], "O48": [1.95, 10.8, 8.04], "O49": [2.56, -0.04, -0.23], "O51": [2.05, 10.41, 4.18], "O56": [0.29, 9.55, 6.31], "O60": [9.47, 4.75, 2.73], "O61": [1.8, 9.11, 1.26], "O62": [0.83, 8.45, 8.64], "O63": [4.0, 9.11, 11.38], "O64": [-0.04, 0.27, 1.85], "O73": [4.79, 0.6, 3.92], "O77": [10.55, 2.16, 0.42], "O81": [-0.04, 7.54, 11.14], "O83": [-0.26, 3.24, 9.55], "O84": [0.46, 0.88, 10.17], "O92": [10.51, 9.14, 3.4], "Si101": [5.04, 10.26, 3.08], "Si104": [1.37, 9.37, 7.45], "Si110": [3.02, 9.97, 0.63], "F112": [3.5, 11.01, 1.76]}}, {"charge": "−1", "unpaired_electrons": 0, "carriers": "on or beside the defect", "lowest_of_the_charges_tried_at_fermi_levels": "above 3.47 eV", "formation_energy_in_hse06_ev": 5.1, "formation_energy_in_r2scan_ev": 4.16, "correction_included_in_hse06_ev": 0.18, "bonds_of_the_added_F": "Al at 1.83, Al at 1.87 Å", "shortest_new_or_shortened_unbridged_contacts_between_the_films_cations": ["Si101–Si110 at 2.42 Å"], "unpaired_electrons_tried_in_either_method": [0, 2], "starts": {"HSE06": 1, "r²SCAN": 22}, "largest_force_ev_per_angstrom": 0.049, "relaxed_positions_of_atoms_that_moved_over_0.15_angstrom": {"Al1": [10.08, 1.47, 10.39], "Al3": [9.81, 1.72, 1.98], "Al4": [9.93, 6.05, 1.32], "Al6": [1.7, 3.28, 3.04], "Al10": [0.82, 9.24, 5.04], "Al11": [3.51, 2.74, 5.6], "Al12": [2.89, 0.53, 4.41], "Al13": [1.57, 0.89, 1.14], "Al14": [10.34, 7.3, 9.41], "Al18": [6.68, 1.11, 1.07], "Al22": [2.36, 0.56, 9.93], "Al26": [5.67, 8.26, 11.45], "O29": [5.38, 9.37, 4.07], "O31": [2.76, 8.96, 7.07], "O32": [9.09, 1.52, 5.99], "O34": [1.4, 7.55, 4.94], "O36": [2.03, 2.48, 1.57], "O37": [2.37, 2.28, 4.34], "O43": [5.06, 10.22, 6.57], "O44": [9.55, 3.91, 5.11], "O48": [1.86, 10.77, 8.37], "O49": [3.15, 0.13, 0.26], "O51": [2.3, 10.08, 4.79], "O56": [0.21, 9.45, 6.66], "O59": [0.7, 6.94, 2.3], "O60": [9.66, 5.03, 2.73], "O61": [1.94, 9.13, 1.17], "O62": [0.76, 8.4, 9.01], "O63": [4.13, 9.01, 11.3], "O64": [-0.13, 0.43, 1.92], "O65": [6.13, 10.86, 1.96], "O74": [8.11, 2.02, 1.45], "O76": [9.55, 4.91, 0.03], "O77": [10.23, 2.51, 0.48], "O81": [-0.21, 7.45, 11.41], "O84": [0.77, 0.79, 10.79], "O86": [8.65, 9.55, 1.98], "O92": [10.61, 9.51, 3.68], "O94": [2.49, 4.9, 2.46], "O95": [1.0, 4.81, 4.33], "Si101": [4.88, 10.35, 2.83], "Si104": [1.3, 9.32, 7.82], "Si110": [3.42, 9.86, 0.96], "Si111": [1.36, 7.66, 0.95], "F112": [2.02, 11.33, 2.64]}}], "notes_on_the_results": {"warnings": ["HSE06 often shares a hole between two O in silica, as at five of our six sites of Al there, where spin resonance finds it on one."]}}